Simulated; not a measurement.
{"formula": "Cr2Rh5Ir", "space_group": "Amm2", "property": "electric field gradients and quadrupole couplings", "method": {"name": "r²SCAN", "program": "dft", "known_error": "These runs use the DFT code's usual PAW data, as the ground state did."}, "notes": ["The gradients are for atoms at rest. Vzz is the tensor's principal value of largest size. A coupling is the size of eQVzz/h, for the isotope's tabulated quadrupole moment Q (Stone, IAEA, INDC(NDS)-0833, 2021). A site's number counts its element's sites in the structure's order.", "Spin–orbit coupling is left out, which can move the gradients at and beside Ir. In our tests it moved some heavy elements' by next to nothing, and Bi's in Bi₂Se₃ by over half.", "The gradients are those of the magnetic state, whose order, uneven filling of the orbitals or slight distortion can give a site a gradient or an asymmetry that the structure's symmetry forbids. Where it makes a site's atoms differ, the largest is given. An NQR line leaves out the hyperfine field of that order, which would split it.", "The remaining notes are on the crystal's structure and ground state.", "r²SCAN puts the magnetic metals Cr, Fe and Co too low in energy beside many of their compounds, so one that has been made can seem unstable, most of all where that element is among its competing phases.", "r²SCAN can give a metal moments that are too large, or that the real one lacks, and can choose the wrong order."], "caution": "Some of these results are doubtful; see the notes after them.", "values": {"sites": {"Cr1": {"Vzz_1e21_V_per_m2": 0.61, "asymmetry": 0.55, "isotope": "53Cr", "quadrupole_coupling_size_MHz": 2.2, "highest_NQR_line_MHz": 1.16}, "Cr2": {"Vzz_1e21_V_per_m2": -0.29, "asymmetry": 0.57, "isotope": "53Cr", "quadrupole_coupling_size_MHz": 1.07, "highest_NQR_line_MHz": 0.562}, "Rh1": {"Vzz_1e21_V_per_m2": 1.04, "asymmetry": 0.46}, "Rh2": {"Vzz_1e21_V_per_m2": 0.82, "asymmetry": 0.27}, "Rh3": {"Vzz_1e21_V_per_m2": -1.55, "asymmetry": 0.22}, "Ir": {"Vzz_1e21_V_per_m2": 2.62, "asymmetry": 0.44, "Vzz_axis": "along b (towards a neighbouring Cr)", "isotope": "191Ir", "quadrupole_coupling_size_MHz": 51.8, "highest_NQR_line_MHz": 26.7}}}, "structure": {"cell": {"a": 4.297, "b": 5.388, "c": 9.357}, "sites": [["Cr", "2a", 0, 0, 0], ["Cr", "2b", 0.5, 0, 0.3349], ["Rh", "2a", 0, 0, 0.4994], ["Rh", "4d", 0, 0.2475, 0.2514], ["Rh", "4e", 0.5, 0.2479, 0.0838], ["Ir", "2b", 0.5, 0, 0.8358]], "relaxed_in": "r²SCAN", "starting_structure": "a calculated one from the Open Quantum Materials Database"}, "ground_state": {"method": "r²SCAN", "program": "dft", "energy_above_hull_meV_per_atom": 25, "magnetic_order": "antiferromagnetic", "kind_of_order_is_decided_in_this_method": false}, "notes_on_the_results": {"notes": ["At Ir, a coarser mesh of k-points changes the gradient by 7%.", "By Löwdin's projections in the DFT code, Ir's d orbitals hold 7.89 electrons, and dxy + dx²−y² − (dxz + dyz)/2 − dz² is −0.01, with z along the axis of Vzz. These counts move charge from anions to cations, so they compare only between sites with like neighbours, and to about 0.03 electron. A positive imbalance makes Vzz more positive, but uneven p orbitals, which aren't counted, often outweigh it.", "The gradient at Ir is less sure than the known error says.", "At Cr1, Cr2, Rh1, Rh2 and Rh3, a coarser mesh of k-points may change the gradient by up to a quarter, or by 0.04 × 10²¹ V/m² where it is small.", "The remaining notes are on the crystal's structure and ground state.", "In its magnetic order, a distortion shifts atoms by up to 0.02 Å, which is averaged out in the structure that is given."]}, "run_times": {"this_property": ["r²SCAN single point with electric field gradients (16 atoms, 960 k-points, spin-polarised): 4.7 min on 16 vCPUs (Intel Xeon).", "r²SCAN single point with electric field gradients on a coarser k-mesh as a check (16 atoms, 405 k-points, spin-polarised): 1.9 min on 16 vCPUs (Intel Xeon).", "r²SCAN single point (16 atoms, 405 k-points, spin-polarised): 1.9 min on 16 vCPUs (AMD EPYC).", "Together these used 2.3 vCPU-hours."]}}